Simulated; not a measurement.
{"formula": "Hf2ON2", "space_group": "I4/mmm", "property": "point defect", "of": {"defect": "interstitial O"}, "method": {"name": "r²SCAN supercell at one k-point, searched from several starting structures in PBEsol, corrected for its size, and set against HSE06's band edges", "program": "VASP 6.6.1, with our DFT code for the band edges and the permittivity, and pydefect 0.10.1 for the correction", "known_error": "This sort of defect wasn't checked systematically, but donors' levels deeper than 0.1 eV were 0.4 eV from measured ones on average, and anion vacancies' 0.6 eV; formation energies were 0.5 eV off for Schottky and Frenkel pairs, nearly all in halides, and a like calculation of neutral oxygen vacancies was 0.8 eV off."}, "notes": ["Charges from 0 to −2 were calculated, in a supercell of 60 atoms whose images lie 10.9 Å apart. There, at one mean-value k-point, away from Γ, VASP relaxed seven defect structures with PBEsol, and then, with r²SCAN, the best at each charge that the defect held. A relaxation stops, often at its first step in the second functional, once it is predicted to gain under 4 meV more in the first or 8 meV in the second, and that gain is counted. One that runs out of steps may have up to 50 meV left. The size correction (after Kumagai and Oba) uses a static permittivity of 6.4 to 15.0 by axis.", "N₂ and O₂ are taken as no richer than at 1000 K and 1 bar, and all else is at 0 K.", "Each charge's spin was chosen in PBEsol, at a k-point that splits degenerate levels, so a higher one may be the true one. Only its likeliest places were calculated, so a lower one may have been missed. Only the nearest neighbours are listed, so longer bonds may be left out. HSE06 often makes so wide a gap too narrow, by a few tenths of an eV or, in the widest, by over 2 eV, so levels may lie further from one edge or both than is given, and one just inside the true gap may be missed. The edges' error also passes into the formation energies of charged states, and of those with a shallow or localised carrier.", "The remaining notes are on the crystal's structure and ground state.", "The gap in r²SCAN is typically 20 to 30% too narrow, by our tests."], "values": {"host_band_gap_eV": 3.02, "stable_charges": [0, -2], "further_charges_may_be_stable": true, "transition_levels": [{"charges": "0/-2", "above_valence_band_eV": 1.68, "below_conduction_band_eV": 1.34}], "formation_energy_with_fermi_level_at_valence_band_top_eV": {"0": 3.85, "-1": 5.65, "-2": 7.21}, "formation_energy_with_fermi_level_in_mid_gap_eV": 3.85, "growth_for_these_energies": {"favours_the_defect": "most", "chemical_potentials_from_elements_at_0_K_eV": {"O": -4.28}, "in_equilibrium_with": ["the phases into which the crystal would decompose, in its place", "N₂ gas at 1000 K and 1 bar", "solid Hf₃O₃N₂ from our own calculations"]}, "opposite_growth": {"chemical_potentials_from_elements_at_0_K_eV": {"O": -4.59}, "in_equilibrium_with": ["the phases into which the crystal would decompose, in its place", "solid Hf₃O₃N₂ from our own calculations", "solid Hf₇N₈ from OQMD"], "adds_to_formation_energy_eV": 0.31}, "capture_of_a_carrier": {"charge_before": -2, "captures": "hole", "zero_phonon_line_eV": 1.56, "relaxation_energy_eV": 0.95, "mean_phonon_energy_meV": 20, "huang_rhys_factor": 48.4, "classical_barrier_to_nonradiative_capture_eV": 0.1, "emission_peak_if_radiative_eV": 0.61, "emission_width_at_300_K_eV": 0.53}}, "structure": {"cell": {"a": 3.991, "c": 10.852}, "sites": [["Hf", "4e", 0, 0, 0.179], ["O", "2a", 0, 0, 0], ["N", "4d", 0, 0.5, 0.25]], "relaxed_in": "r²SCAN", "starting_structure": "a calculated one from the Open Quantum Materials Database"}, "ground_state": {"method": "r²SCAN", "program": "our DFT code", "energy_above_hull_meV_per_atom": 46, "magnetic_order": "none"}, "notes_on_the_results": {"notes": ["Aligned by the mean electrostatic potential, HSE06's valence-band top lies 0.43 eV below r²SCAN's, and its conduction-band bottom 0.21 eV above r²SCAN's, whose gap is 2.38 eV with the supercell's settings. These values leave out spin–orbit coupling, which hardly changes the ground state's gap. Unless it is said below, a deep level stays put while those edges move, so its depth changes by that edge's shift.", "The level (0/−2) takes more than one electron at once (negative U), and there the charge −1 lies 0.12 eV higher.", "At a charge of −2, it has 2 Hf at 2.04 Å. At a charge of 0, it has 1 N at 1.51 Å.", "These energies put the crystal 43 meV per atom above its competing phases of other formulas, so it is taken as level with them, which narrows the chemical potentials' range or fixes them. From its element at 0 K, whatever else that would form, it costs 4.28 eV less.", "At a charge of −2 the defect can capture a hole from the valence-band top, which frees 1.56 eV. The atoms then move, by 6.1 amu^½ Å in mass-weighted distance, and give 0.95 eV to phonons, so the emission peaks at 0.61 eV. Of that relaxation, 0.19 eV is the correction for the cell's size, mostly for the ions' polarisation beyond it. The motion and its forces are only those within the cell. By the forces that set off that motion, the phonons' mean energy is 20 meV, and so the Huang–Rhys factor is 48. That makes the band 0.32 eV wide at half its height in the cold, and 0.53 eV at 300 K. The two states' parabolas cross 0.10 eV up, which is the classical barrier to capture without light. Any error in HSE06's gap passes into these energies. This capture is at the level (−1/−2), 1.56 eV above the valence-band top and 1.46 eV below the conduction-band bottom. That isn't among the levels above, since the state at a charge of −1 misses being stable by 0.12 eV where it comes nearest. In that state, with one unpaired electron and 86% of the atoms' spin on one O and one N, it has 1 N at 2.10 Å and 3 Hf at 2.13 to 2.40 Å. Stiff modes rule the phonons' mean energy, so the Huang–Rhys factor is a lower bound. In our tests in GaN, this method's emission peaks were 0.15 to 0.9 eV too low.", "No run was made at a positive charge, since the search stops where PBEsol shows no level of the defect's own for more holes, so such a state isn't ruled out.", "The remaining notes are on the crystal's structure and ground state.", "The crystal's relaxation began in space group C2/m with 5 atoms in the primitive cell, and ended within 0.03 Å of the higher symmetry of space group I4/mmm.", "The crystal lies 46 meV per atom above another structure of this formula, one from the Materials Project in space group P1."]}, "run_times": {"this_property": ["Our DFT code, r²SCAN single point, 2 runs (5 atoms): 4 s (128 k-points) and 6 s (512 k-points) on 4 vCPUs (AMD EPYC).", "Our DFT code, HSE06 single point with band energies (5 atoms, 128 k-points, bands at 5 k-points): 42 s on 16 vCPUs (AMD EPYC).", "Our DFT code, r²SCAN single point with band energies (5 atoms, 243 k-points, bands at 4 k-points): 5 s on 4 vCPUs (AMD EPYC).", "Our DFT code, r²SCAN DFPT Γ-point phonons, permittivity and Born charges with their ground state (5 atoms, 192 k-points, 768-point k-mesh for the field's response in a reduced basis, 2,160-point k-mesh for the sum of the electric susceptibility): 2.3 min on 16 vCPUs (AMD EPYC).", "pydefect, finite-size charge corrections, 7 runs: 2 to 3 s each on 4 vCPUs, summing to 16 s.", "Its runs, timed or not, include those on the perfect crystal, and any on an element, but not those behind its hull of competing phases."]}}